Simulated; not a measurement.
{"formula": "Na5Mo2F13", "space_group": "C2/m", "property": "refractive index and optical absorption", "method": {"name": "r²SCAN+U by independent particles, moved to HSE06's gap, without excitons, local fields, phonons or spin–orbit coupling", "program": "dft", "known_error": "We have no test on magnets, and in our tests on 54 other crystals with direct gaps over 1.2 eV, it missed the refractive index measured below the gap by 3% on average."}, "notes": ["In a magnet one shift for all transitions is crude, and those within an ion's own shell, which colour many such crystals, are missing.", "The onsets share the error of HSE06's gap. In our one test on a magnet of a 4d or 5d metal HSE06's gap was about 2 eV wider than the measured one, and in 44 magnetic insulators of 3d metals it missed by 0.7 eV on average.", "Coordinates of k are in the reciprocal axes of the conventional cell.", "The remaining notes are on the crystal's structure and ground state.", "The gap in r²SCAN+U may be too narrow, but a U on Mo or W can also open a gap in a crystal that is really a metal.", "r²SCAN+U can choose the wrong magnetic order, or give one to a crystal that really has none."], "caution": "The crystal's structure or ground state is in some doubt; see the notes after the results.", "values": {"refractive_index_at_long_wavelengths": 1.52, "electronic_permittivity": 2.3, "refractive_index_at_589_nm": 1.53, "refractive_index_at_589_nm_by_polarisation": {"at 29° from a": 1.52, "along b": 1.53, "at 36° from c": 1.54}, "birefringence_at_long_wavelengths": 0.009, "birefringence_at_589_nm": 0.012, "abbe_number": 49, "onset_of_direct_absorption_at_1_per_μm_eV": 4.42, "onset_above_band_gap_eV": 0.45, "onset_of_direct_absorption_at_10_per_μm_eV": 7.18, "direct_absorption_at_589_nm_per_μm": 0, "efficiency_of_an_ideal_solar_cell_0.5_μm_thick_by_direct_absorption_percent": 0.0}, "structure": {"cell": {"a": 11.421, "b": 5.436, "c": 8.302, "beta": 97.01}, "sites": [["Na", "2a", 0, 0, 0], ["Na", "4i", 0.1623, 0, 0.4258], ["Na", "4i", 0.28, 0, 0.8463], ["Mo", "4i", 0.4262, 0, 0.2593], ["F", "2d", 0, 0.5, 0.5], ["F", "8j", 0.0594, 0.2619, 0.2461], ["F", "8j", 0.1344, 0.2795, 0.9256], ["F", "8j", 0.1824, 0.2621, 0.6434]], "relaxed_in": "r²SCAN+U (U = 2.7 eV on Mo)", "starting_structure": "a calculated one from the Open Quantum Materials Database"}, "ground_state": {"method": "r²SCAN+U", "program": "dft", "energy_above_hull_meV_per_atom": 0, "magnetic_order": "antiferromagnetic"}, "notes_on_the_results": {"notes": ["Every transition is moved up by 0.32 eV, which makes the least direct gap 3.97 eV, as in HSE06. That is also its band gap.", "The transition across r²SCAN+U's least direct gap, at a point near k = (0.09, 0.47, 0), is forbidden or nearly so: its Kane energy 2|p|²/m is under 0.01 eV. No transition at that point up to 3.0 eV higher has a mean Kane energy of 1 eV.", "Direct absorption that is under 1 per μm, but can still matter in a thick piece, begins at the least direct gap of 3.97 eV.", "Some polarisation reaches 1 per μm at 4.38 eV, and each has done so by 5.35 eV. But they don't all reach it at once until 6.50 eV.", "Up to 11 eV, the mean ε₂, smoothed by 0.1 eV, has 5 peaks, of which the lowest in energy and the most prominent are 0.14 at 5.9 eV, 3.6 at 9.0 eV, 2.9 at 9.5 eV and 3.0 at 10.0 eV.", "The remaining notes are on the crystal's structure and ground state.", "In rougher runs, whose k-points may differ, another magnetic order lies only 2.0 meV per Mo above the one that is given, and has a gap in r²SCAN+U that is about 0.3 eV narrower."]}, "run_times": {"this_property": ["HSE06 single point with band energies, 2 runs (20 atoms, 30 k-points, bands at 5 k-points, spin-polarised): 56 to 86 s each on 16 vCPUs.", "PBEsol+U single point, 2 runs (20 atoms, 15 k-points, spin-polarised): 14 to 15 s each on 4 vCPUs (Intel Xeon).", "PBEsol+U search for the lowest filling of the orbitals (20 atoms, 15 k-points, spin-polarised, light settings): 40 s on 4 vCPUs (Intel Xeon).", "r²SCAN+U single point with independent-particle optics (20 atoms, 180 k-points, 90-point k-mesh for the optics, 149 bands, k·p interpolation between the k-points, spin-polarised): 99 s on 16 vCPUs (Intel Xeon).", "r²SCAN+U single point with independent-particle optics (20 atoms, 180 k-points, 1 k-point for the optics, 44 empty bands, spin-polarised): 1.8 min on 16 vCPUs (Intel Xeon).", "Together these used 97 vCPU-minutes."]}}